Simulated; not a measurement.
{"formula": "PtAuTeO6", "space_group": "C2/c", "property": "dielectric response", "method": {"name": "r²SCAN finite displacements for the vibrations and the Born charges, by forces and Berry phases, and HSE06 perturbation theory for the electronic permittivity, at 0 K, in its magnetic order", "program": "dft", "known_error": "In our tests of this method on magnetic insulators in which HSE06 gave a value, most of them with a U, the electronic permittivity was typically 5% from the measured one (12 crystals, whose mean errors reached 10%), and the static one typically 7% (15, many measured at room temperature, whose mean errors reached 21%), but no tested crystal had a moment on a 4d or 5d metal."}, "notes": ["Perturbation theory here doesn't take r²SCAN with spin, so the electronic permittivity is HSE06's, on the same structure.", "The indices and the reflectance, at normal incidence, hold well below the gap and above the vibrations, and the polarisability is by Clausius and Mossotti's relation. A single permittivity is a mean over directions, and the single index and the reflectance follow from the mean electronic permittivity. The principal indices are listed lowest first, and the birefringence is their spread.", "Tensors have x along a and y in the plane of a and b, and a Born tensor is that of the atom at its site's listed position, with a row for each direction of the field. An element's sites are numbered in the structure's order.", "The listed frequencies are harmonic, at Γ and transverse, with each degenerate set given once. Stability away from Γ wasn't calculated.", "The values leave out spin–orbit coupling.", "The remaining notes are on the crystal's structure and ground state.", "r²SCAN can choose the wrong magnetic order, or give one to a crystal that really has none."], "caution": "Some of these results are doubtful; see the notes after them.", "structure": {"cell": {"a": 5.119, "b": 9.277, "c": 9.695, "beta": 94.05}, "sites": [["Pt", "4e", 0, 0.3737, 0.25], ["Au", "4a", 0, 0, 0], ["Te", "4e", 0, 0.7033, 0.25], ["O", "8f", 0.1548, 0.4595, 0.8604], ["O", "8f", 0.1891, 0.1474, 0.8648], ["O", "8f", 0.2005, 0.2214, 0.3566]], "relaxed_in": "r²SCAN", "starting_structure": "a calculated one from the Alexandria database"}, "values": {"static_permittivity": 10.3, "electronic_permittivity": 6.2, "ionic_permittivity": 4.08, "refractive_index": 2.49, "principal_refractive_indices": [2.386, 2.408, 2.665], "birefringence": 0.279, "reflectance_below_the_gap": 0.182, "electronic_polarisability_Å3_per_formula_unit": 17.4, "static_permittivity_tensor": [[10.6, 0, 0.98], [0, 10.3, 0], [0.98, 0, 9.94]], "electronic_permittivity_tensor": [[7.1, 0, 0.06], [0, 5.8, 0], [0.06, 0, 5.69]], "born_charges_e": [{"site": "Pt", "mean": 2.35, "tensor": [[2.81, 0, -0.05], [0, 2.45, 0], [-0.73, 0, 1.78]]}, {"site": "Au", "mean": 2.57, "tensor": [[2.66, 0.88, 0.21], [0.49, 1.7, -0.21], [0.34, -0.37, 3.36]]}, {"site": "Te", "mean": 5.22, "tensor": [[5.37, 0, 0.34], [0, 6.63, 0], [1.07, 0, 3.65]]}, {"site": "O1", "mean": -1.73, "tensor": [[-1.33, 0.02, -0.94], [0.06, -2.31, 0.18], [-0.76, -0.34, -1.55]]}, {"site": "O2", "mean": -1.69, "tensor": [[-2.18, 0.25, 0.82], [0.21, -1.22, 0.41], [0.55, 0.47, -1.67]]}, {"site": "O3", "mean": -1.65, "tensor": [[-1.91, 0.58, -0.13], [0.89, -1.87, 0.43], [-0.14, 0.55, -1.17]]}], "infrared_active_frequencies_cm-1": [83, 89, 118, 124, 141, 142, 174, 221, 226, 250, 285, 293, 310, 317, 328, 519, 521, 524, 566, 582, 585, 588, 598, 599, 621, 645, 665], "permittivity_that_each_adds": [0.1, 0.0, 0.21, 0.77, 0.04, 0.21, 0.01, 0.01, 0.02, 0.01, 0.37, 0.08, 0.1, 0.0, 0.06, 0.73, 0.11, 0.54, 0.06, 0.26, 0.0, 0.06, 0.0, 0.31, 0.0, 0.01, 0.01], "other_optical_frequencies_cm-1": [48, 54, 99, 167, 222, 224, 244, 281, 294, 314, 320, 336, 494, 506, 509, 535, 556, 567, 583, 589, 612, 612, 638, 661], "highest_polar_longitudinal_frequency_cm-1": 668}, "ground_state": {"method": "r²SCAN", "program": "dft", "energy_above_hull_meV_per_atom": 57, "magnetic_order": "antiferromagnetic", "kind_of_order_is_decided_in_this_method": false}, "notes_on_the_results": {"notes": ["Of the 4.08 that the ions add to the mean permittivity, 0.77 comes from the vibration at 124 cm⁻¹ (kinetic energy 60% Au, 22% Pt and 17% O), 0.73 from that at 519 cm⁻¹ (87% O and 11% Pt) and 0.54 from that at 524 cm⁻¹ (90% O). The lowest vibration that adds 0.1 or more is at 83 cm⁻¹ (92% Au), and adds 0.10. The polar vibrations' mean frequency, weighted by what each adds and taken over inverse squares, is 195 cm⁻¹.", "The lowest optical vibration's kinetic energy is 46% Pt, 32% Te and 23% O, and the highest one's 92% O.", "Where the gap without exact exchange is narrow or closed, as it is here, HSE06's electronic permittivity can be far off.", "The structure's symmetry forbids piezoelectricity.", "For comparison, the crystal was relaxed again and calculated wholly in PBEsol, with a U of 2.5 eV on Au. Its volume there is 0.1% smaller. Its gap on the k-mesh is then 0.46 eV. That gives a mean electronic permittivity of 14.22 and a static one of 18.5, with the lowest vibration at 46 cm⁻¹. That relaxation, and any run in PBEsol with phonons or Berry phases, count in this record's times, but not in its values.", "The remaining notes are on the crystal's structure and ground state.", "The crystal's relaxation began in space group P-31c with 18 atoms in the primitive cell, and didn't keep that symmetry.", "The magnetic order is undecided, since the states that were compared may fill their orbitals differently.", "Against the structure on which the magnetic orders were first compared, the lowest one's relaxation strains the crystal by up to 4.4% and shifts atoms by up to 0.39 Å.", "The ground state's band edges weren't searched for again with spin–orbit coupling, so its gap with that may be too wide.", "Without a U, the gap in r²SCAN of a compound with moments on an open d shell can be several times too narrow."]}, "run_times": {"this_property": ["r²SCAN finite-difference Γ-point phonons with their ground state (36 atoms, 90 k-points, spin-polarised): 73 min on 16 vCPUs (Intel Xeon).", "r²SCAN single point with Berry-phase polarisation, 28 runs (36 atoms, 128 k-points, spin-polarised): 77 s to 7.9 min each on 16 vCPUs, summing to 94 min.", "HSE06 single point (36 atoms, 20 k-points, spin-polarised): 3.6 min on 16 vCPUs (Intel Xeon).", "HSE06 DFPT permittivity and Born charges with their ground state (36 atoms, 20 k-points, further k-points of its own for the field's response, spin-polarised): 43 min on 32 vCPUs (Intel Xeon).", "PBEsol+U single point, 2 runs (36 atoms, 24 k-points, spin-polarised): 56 s to 2.0 min each on 4 vCPUs (Intel Xeon).", "PBEsol+U single point, 2 runs (36 atoms, spin-polarised): 28 s (90 k-points) and 78 s (96 k-points) on 16 vCPUs (Intel Xeon).", "PBEsol+U search for the lowest filling of the orbitals (36 atoms, 6 k-points, spin-polarised, light settings): 33 s on 4 vCPUs (Intel Xeon).", "PBEsol+U relaxation (36 atoms, 54 k-points, spin-polarised, 6 steps): 72 s on 16 vCPUs (Intel Xeon).", "PBEsol+U single point with band energies, 3 runs (36 atoms, 90 k-points, spin-polarised): from 94 s (bands at 44 k-points) to 2.0 min (bands at 121 k-points) on 16 vCPUs (Intel Xeon), summing to 5.1 min.", "PBEsol+U DFPT Γ-point phonons, permittivity and Born charges with their ground state (36 atoms, 90 k-points, 300-point k-mesh for the density and further k-points of its own for the field's response, spin-polarised): 31 min on 32 vCPUs (Intel Xeon).", "Together these used 87 vCPU-hours."]}}